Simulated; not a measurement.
{"formula": "Y2PtAs2", "space_group": "P6_3mc", "property": "plasma frequency and Fermi velocity", "method": {"name": "r²SCAN", "program": "The DFT code and BoltzTraP2 26.3.1", "known_error": "In our tests on 28 metals, its plasma frequencies missed the measured ones by 13% in the median and were mostly too high, most of all in the magnets Fe and FeSn, at 1.7 and 2.6 times the measured."}, "notes": ["BoltzTraP2 interpolated the bands from 480 irreducible k-points. The sums over the Fermi surface are at 300 K, without spin–orbit coupling. The plasma frequency is Drude's, unscreened. All electrons are taken to have one mean free path λ, which isn't calculated. Correlations that make electrons heavier are left out."], "structure": {"cell": {"a": 4.238, "c": 14.278}, "sites": [["Y", "2b", "1/3", "2/3", 0], ["Y", "2b", "1/3", "2/3", 0.2686], ["Pt", "2a", 0, 0, 0.1251], ["As", "2a", 0, 0, 0.385], ["As", "2b", "1/3", "2/3", 0.6422]], "relaxed_in": "r²SCAN", "starting_structure": "a calculated one, made by putting other elements into a structure from the Materials Project or the Crystallography Open Database and relaxing it with the learned potential PET-OMat"}, "values": {"plasma_frequency_eV": 1.86, "rms_fermi_velocity_1e5_m_per_s": 4.58, "resistivity_times_mean_free_path_1e-16_ohm_m2": 67.2, "lowest_plasma_frequency_eV": 1.85, "highest_plasma_frequency_eV": 1.86, "resistivity_times_mean_free_path_along_best_axis_1e-16_ohm_m2": 61.1, "resistivity_times_mean_free_path_along_worst_axis_1e-16_ohm_m2": 70.8}, "ground_state": {"method": "r²SCAN", "program": "dft", "energy_above_hull_meV_per_atom": 32, "magnetic_order": "none"}, "notes_on_the_results": {"notes": ["The plasma frequency is 1.86 eV in the ab plane and 1.85 along c, with a root mean square of 1.86. On their own k-mesh, these sums have 0.14 states per eV and atom at the Fermi level.", "The resistivity times λ is 70.8 × 10⁻¹⁶ Ω m² in the ab plane and 61.1 along c, with a harmonic mean of 67.2."]}, "run_times": {"this_property": ["r²SCAN single point with band energies (10 atoms, 243 k-points, bands at 48 k-points): 25 s on 4 vCPUs (AMD EPYC).", "r²SCAN single point with band energies, 6 runs (10 atoms, 243 k-points): from 12 s (bands at 90 k-points) to 30 s (bands at 320 k-points) on 16 vCPUs (AMD EPYC), summing to 2.4 min.", "BoltzTraP2, band interpolation and Boltzmann transport, 4 runs (10 atoms, 6 bands): from 4 s (90 irreducible k-points) to 6 s (480 irreducible k-points) on 4 vCPUs (AMD EPYC), summing to 19 s.", "Together these used 42 vCPU-minutes."]}}